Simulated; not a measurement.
{"formula": "Tl3Sc2CrTe6", "space_group": "C2/m", "property": "magnetic ground state among collinear orders", "method": {"name": "r²SCAN+rVV10", "program": "dft", "known_error": "On metals of V to Ni other than oxides and halides in our tests, it told rightly whether a magnet has a net moment or is an antiferromagnet in 82 of 96, made strong magnets' net moments 14% too large on average, and gave moments to 13 of 22 that have no magnetic order. Its competing phases and elements may have used any of our builds. Put on one zero, their energies agreed within 0.13 meV per atom in nine of ten, but about one magnetic run in fifty ended in another state."}, "notes": ["The moments are spins alone, and a site's is that within a sphere whose radius is about 0.4 of its atom's shortest bond.", "A label such as Te1 counts that element's sites, in the structure's order.", "The values with spin–orbit coupling rest on a further run, with no atom moved and the spins started along c. All the others leave it out.", "The polarisation is averaged over about 0.1 eV.", "Moments that are too large can reverse the polarisation's sign, as they do in iron.", "In our tests, without rVV10, r²SCAN made most magnetic metals' net moments too large, a few by over half. A weak moment can be several times too large, and even a large one may not be real."], "caution": "Some of these results are doubtful; see the notes after them.", "values": {"magnetic_order": "ferromagnetic", "kind_of_order_is_decided_in_this_method": true, "net_moment_μB_per_formula_unit": 3.07, "magnetisation_T": 0.099, "site_moments_μB": {"Cr": 3.26, "Te1": -0.05, "Te2": -0.04}, "spin_polarisation_at_fermi_level_percent": 77, "with_spin_orbit": {"sizes_of_spin_moments_μB": {"Cr": 3.3}, "net_spin_moment_μB_per_formula_unit": 3.15}, "without_it_on_the_same_k_points": {"sizes_of_spin_moments_μB": {"Cr": 3.25}, "net_spin_moment_μB_per_formula_unit": 3.02}, "list_of_orders": [{"order": "parallel spins", "energy_meV_per_magnetic_atom": 0}, {"order": "spins opposed in 2/3 of the Cr–Cr pairs at 7.24 Å and none at 8.34 Å", "energy_meV_per_magnetic_atom": 6.9}, {"order": "spins opposed in 2/3 of the Cr–Cr pairs at 7.24 Å and all at 8.34 Å", "energy_meV_per_magnetic_atom": 7.2}, {"order": "spins opposed in none of the Cr–Cr pairs at 7.24 Å and all at 8.34 Å", "energy_meV_per_magnetic_atom": 7.5}]}, "structure": {"cell": {"a": 7.241, "b": 12.54, "c": 8.333, "beta": 106.86}, "sites": [["Tl", "2a", 0, 0, 0], ["Tl", "4g", 0, 0.326, 0], ["Sc", "4h", 0, 0.1656, 0.5], ["Cr", "2d", 0, 0.5, 0.5], ["Te", "4i", 0.2476, 0, 0.7046], ["Te", "8j", 0.2253, 0.3399, 0.6973]], "relaxed_in": "r²SCAN+rVV10", "starting_structure": "a calculated one from the Alexandria database"}, "ground_state": {"method": "r²SCAN+rVV10", "program": "dft", "energy_above_hull_meV_per_atom": 23}, "notes_on_the_results": {"notes": ["By their coarse meshes of k-points, the list's energies can be several meV off.", "This is the lowest state found from seven collinear starts. The list's distances and energies, per Cr, are from rougher runs with fewer k-points, on the structure relaxed from parallel spins. With the two compared states relaxed and with the full k-points, the best other state lies 7.3 meV per Cr higher. The list leaves out further states, from +14.0 up.", "Spin–orbit coupling takes the ground state's density of states at the Fermi level from 0.11 to 0.13 per eV per atom."]}}